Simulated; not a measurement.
{"material": "amorphous Nb₀.₉In₀.₁O₂.₄ on 4H-SiC", "family": "amorphous insulators on GaN and silicon carbide", "design": {"channel": "4H-SiC", "host": "Nb", "guest": "In", "share": 0.1, "nitrogen": 0}, "what": "one cell of amorphous Nb₀.₉In₀.₁O₂.₄", "formula": "In3Nb27O72", "method": "Quenched from the melt with the learned potential PET-MAD, which also gave the vibrations, and relaxed with its cell in r²SCAN (our DFT code). The gap with vibrations is from one snapshot, so its difference from the gap at rest is noisy. A gap is at Γ. It passes over one filled level for every 20 anions, and up to as many empty ones that are spread over fewer than ten atoms. The number of empty levels that are passed over is 0 in r²SCAN, 0 in HSE06, and in dielectric-dependent PBE0 0 at rest and 1 in the snapshot. So those four gaps may not all end on the same level. With no empty level passed over in each, and the same filled ones, the gaps would be 3.48, 4.52, 5.31 and 4.97 eV. Our DFT code is version 0.2.0, and VASP is version 6.6.1, in our patched build r10. PET-MAD gives forces in two ways, as the gradient of its energy and by a quicker direct prediction, which needn't agree with it. This cell was quenched with the gradient, and the glasses in the method's own check against measurements with the direct forces. The optical permittivity is from r²SCAN in VASP.", "check_against_measurements": {"summary": "Barriers for holes were compared with 18 photoemission values from three groups, mostly of simple oxides on GaN. A change of insulator within one group's values was 0.63 eV off, against 1.03 eV for predicting no change, but among the metal oxides alone it was hardly better than predicting no change. Barriers for electrons failed the same check (1.6 eV off, no better than no change), and oxynitrides, the interface's own dipole and the other properties are unchecked.", "properties": {"barrier for holes": {"bar": "missed, with an error in a change of 0.63 eV, where 0.5 was allowed and predicting no change gives 1.03", "least_change_taken_as_resolved": "0.65 eV"}}, "failed": {"barrier for electrons": "an error in a change of 1.63 eV, against a bar of 0.50 and 1.60 for predicting no change"}}, "known_limit": "Against 12 measured cases on GaN and SiC, ten of this method's conduction edges were within about 0.8 eV, as often high as low. MgO's was about 3 eV too low, and that of an oxide of Al and Ti 1.5 eV too high. So a change in the barrier for electrons between insulators was no better than predicting none.", "caveats": ["By our own rule, a cell is partly crystallised if its cations' strongest Bragg peak is over half a perfect crystal's. Glassy ones have 0.15 to 0.4 of it, and some lie between.", "The hybrid's gaps of these glasses can miss those of real films by about 2 eV either way. Silica's is 9.9 eV against a measured 8.9 (Afanas'ev and Stesmans, 2000), and MgO's barriers on GaN are 2.3 eV for holes and 0.1 for electrons, against a measured 1.2 and 2.8 (Supardan and colleagues, 2019)."], "quench_ps": 13.8, "partly_crystallised": false, "density_g_cm3": 3.807, "optical_permittivity_zz": 3.958, "gap_ev": {"r2scan": 3.483, "hse06": 4.523, "dielectric_dependent_pbe0": 5.314, "dielectric_dependent_pbe0_with_vibrations": 5.136}, "cations": {"In": {"anions_around": 5.333, "median_bond_angstrom": 2.13}, "Nb": {"anions_around": 5.296, "median_bond_angstrom": 1.931}}, "largest_force_left_ev_angstrom": 0.055, "structure_from_learned_potential": {"lattice_angstrom": [[12.092, 0.0, 0.0], [0.0, 12.092, 0.0], [0.0, 0.0, 12.092]], "sites_fractional": [["O", 0.2131, 0.9373, 0.0144], ["O", 0.5172, 0.267, 0.6719], ["O", 0.0818, 0.2316, 0.5298], ["O", 0.9121, 0.8086, 0.8087], ["Nb", 0.9455, 0.1555, 0.5739], ["Nb", 0.6675, 0.4087, 0.3685], ["O", 0.5162, 0.3353, 0.3591], ["Nb", 0.6764, 0.0997, 0.8691], ["O", 0.9458, 0.274, 0.7006], ["O", 0.3448, 0.043, 0.8122], ["Nb", 0.1191, 0.534, 0.2163], ["O", 0.645, 0.9615, 0.8763], ["O", 0.7966, 0.843, 0.0345], ["O", 0.7153, 0.341, 0.7449], ["O", 0.4508, 0.0186, 0.3904], ["Nb", 0.0115, 0.299, 0.2067], ["Nb", 0.8456, 0.6605, 0.3142], ["Nb", 0.3251, 0.0088, 0.4784], ["O", 0.9131, 0.646, 0.9673], ["Nb", 0.9558, 0.0355, 0.2997], ["O", 0.935, 0.687, 0.4421], ["O", 0.3419, 0.1719, 0.4893], ["O", 0.2896, 0.6224, 0.6326], ["In", 0.7099, 0.9197, 0.1581], ["O", 0.7501, 0.4977, 0.0854], ["O", 0.5868, 0.1624, 0.4884], ["O", 0.0369, 0.8323, 0.0702], ["O", 0.368, 0.2002, 0.2641], ["O", 0.9945, 0.1881, 0.3145], ["O", 0.1445, 0.2665, 0.1485], ["O", 0.2787, 0.3735, 0.5774], ["O", 0.1354, 0.1532, 0.9472], ["O", 0.1277, 0.6525, 0.3077], ["Nb", 0.9222, 0.8046, 0.9673], ["O", 0.1265, 0.7476, 0.8937], ["O", 0.341, 0.1854, 0.0168], ["O", 0.2282, 0.8119, 0.1957], ["O", 0.7676, 0.7802, 0.2676], ["O", 0.812, 0.2072, 0.5367], ["O", 0.363, 0.3109, 0.8498], ["O", 0.418, 0.6638, 0.2418], ["Nb", 0.5843, 0.4641, 0.0765], ["Nb", 0.1966, 0.666, 0.7618], ["In", 0.4218, 0.496, 0.2934], ["O", 0.3503, 0.7511, 0.0186], ["O", 0.1552, 0.6253, 0.0891], ["O", 0.4387, 0.4169, 0.1206], ["Nb", 0.6538, 0.2331, 0.6008], ["O", 0.5588, 0.6232, 0.0565], ["Nb", 0.0027, 0.9208, 0.7464], ["Nb", 0.49, 0.1736, 0.3491], ["O", 0.4314, 0.526, 0.4623], ["O", 0.5923, 0.4934, 0.2463], ["O", 0.554, 0.8553, 0.151], ["O", 0.4699, 0.4727, 0.7126], ["O", 0.7073, 0.0804, 0.0618], ["O", 0.812, 0.0338, 0.2522], ["O", 0.1529, 0.7696, 0.4759], ["Nb", 0.2222, 0.2229, 0.5907], ["Nb", 0.5057, 0.3398, 0.8115], ["O", 0.9409, 0.8537, 0.6045], ["O", 0.0618, 0.6341, 0.6715], ["O", 0.2166, 0.0558, 0.6012], ["In", 0.3125, 0.299, 0.1405], ["O", 0.6037, 0.1412, 0.2519], ["O", 0.2225, 0.9521, 0.3765], ["O", 0.7484, 0.3026, 0.303], ["O", 0.0204, 0.4424, 0.0978], ["Nb", 0.8474, 0.3081, 0.8099], ["O", 0.2072, 0.2255, 0.7411], ["O", 0.7602, 0.5452, 0.3688], ["O", 0.929, 0.6055, 0.1966], ["O", 0.0355, 0.4205, 0.3014], ["O", 0.1383, 0.9863, 0.8052], ["O", 0.6888, 0.1213, 0.711], ["O", 0.6687, 0.3778, 0.5197], ["Nb", 0.2698, 0.9285, 0.7251], ["O", 0.5697, 0.4359, 0.9245], ["O", 0.3628, 0.9101, 0.5918], ["Nb", 0.0863, 0.0184, 0.0087], ["O", 0.957, 0.0433, 0.4581], ["Nb", 0.4702, 0.7317, 0.1194], ["O", 0.01, 0.8814, 0.3022], ["O", 0.2245, 0.5495, 0.8374], ["O", 0.9665, 0.968, 0.9176], ["O", 0.8764, 0.2552, 0.1304], ["O", 0.89, 0.4241, 0.909], ["Nb", 0.7253, 0.2014, 0.1578], ["Nb", 0.3711, 0.4977, 0.5983], ["Nb", 0.1936, 0.7672, 0.0337], ["Nb", 0.1488, 0.8198, 0.3233], ["O", 0.645, 0.3074, 0.0915], ["Nb", 0.8929, 0.513, 0.0378], ["O", 0.1295, 0.8378, 0.6766], ["O", 0.8222, 0.1805, 0.8903], ["O", 0.3086, 0.7949, 0.7835], ["O", 0.2557, 0.46, 0.2367], ["O", 0.0333, 0.0486, 0.1517], ["Nb", 0.028, 0.7382, 0.5611], ["O", 0.559, 0.2047, 0.8832], ["Nb", 0.2806, 0.1687, 0.8802], ["O", 0.9395, 0.0524, 0.6907]]}, "structure_after_r2scan": {"lattice_angstrom": [[12.005, -0.023, -0.029], [-0.023, 11.937, 0.048], [-0.029, 0.048, 12.19]], "sites_fractional": [["O", 0.2128, 0.9442, 0.0174], ["O", 0.5086, 0.2595, 0.672], ["O", 0.0775, 0.2373, 0.5314], ["O", 0.9142, 0.8073, 0.8089], ["Nb", 0.9418, 0.157, 0.5746], ["Nb", 0.6674, 0.4062, 0.368], ["O", 0.5112, 0.3341, 0.3559], ["Nb", 0.6721, 0.0955, 0.8672], ["O", 0.9375, 0.2764, 0.7002], ["O", 0.3483, 0.0482, 0.8088], ["Nb", 0.12, 0.533, 0.2162], ["O", 0.6372, 0.9567, 0.8797], ["O", 0.7942, 0.8423, 0.0337], ["O", 0.7029, 0.34, 0.7479], ["O", 0.4423, 0.0144, 0.3881], ["Nb", 0.0138, 0.2935, 0.2047], ["Nb", 0.852, 0.6574, 0.3168], ["Nb", 0.3171, 0.0105, 0.477], ["O", 0.9186, 0.646, 0.9703], ["Nb", 0.9544, 0.0334, 0.3045], ["O", 0.9416, 0.6835, 0.4447], ["O", 0.3372, 0.1744, 0.4829], ["O", 0.2974, 0.6257, 0.6371], ["In", 0.7122, 0.9164, 0.1618], ["O", 0.7526, 0.4969, 0.0863], ["O", 0.5801, 0.1565, 0.4864], ["O", 0.0359, 0.835, 0.0704], ["O", 0.3639, 0.1949, 0.2578], ["O", 0.0014, 0.185, 0.3169], ["O", 0.1463, 0.2609, 0.145], ["O", 0.2826, 0.3795, 0.5732], ["O", 0.1349, 0.1575, 0.9436], ["O", 0.1283, 0.6508, 0.3094], ["Nb", 0.9213, 0.8072, 0.9672], ["O", 0.1299, 0.7513, 0.8945], ["O", 0.3435, 0.1863, 0.0127], ["O", 0.2273, 0.815, 0.1983], ["O", 0.7717, 0.777, 0.2691], ["O", 0.8062, 0.2054, 0.5386], ["O", 0.365, 0.3174, 0.8488], ["O", 0.4172, 0.6632, 0.2412], ["Nb", 0.5865, 0.4656, 0.0755], ["Nb", 0.2031, 0.6668, 0.7657], ["In", 0.424, 0.4938, 0.2936], ["O", 0.3506, 0.7564, 0.0203], ["O", 0.1564, 0.6278, 0.0911], ["O", 0.4401, 0.419, 0.1183], ["Nb", 0.6439, 0.2286, 0.5992], ["O", 0.5606, 0.6267, 0.0587], ["Nb", 0.0063, 0.9203, 0.7466], ["Nb", 0.4845, 0.1698, 0.3452], ["O", 0.4376, 0.5321, 0.4608], ["O", 0.5956, 0.4921, 0.2459], ["O", 0.5529, 0.8585, 0.1576], ["O", 0.4802, 0.473, 0.7075], ["O", 0.708, 0.0769, 0.0626], ["O", 0.81, 0.0355, 0.2557], ["O", 0.1597, 0.7701, 0.4762], ["Nb", 0.2213, 0.2287, 0.5884], ["Nb", 0.5101, 0.3419, 0.8093], ["O", 0.9473, 0.8521, 0.6046], ["O", 0.0686, 0.6312, 0.6739], ["O", 0.2141, 0.0593, 0.6008], ["In", 0.3136, 0.3003, 0.1359], ["O", 0.6007, 0.1368, 0.2513], ["O", 0.2097, 0.9598, 0.3758], ["O", 0.7465, 0.2971, 0.3057], ["O", 0.0252, 0.4401, 0.0964], ["Nb", 0.8399, 0.3094, 0.8092], ["O", 0.21, 0.2318, 0.7371], ["O", 0.7657, 0.5403, 0.3703], ["O", 0.9329, 0.602, 0.1989], ["O", 0.0369, 0.4154, 0.2989], ["O", 0.141, 0.9886, 0.8038], ["O", 0.6816, 0.1153, 0.7108], ["O", 0.66, 0.3748, 0.519], ["Nb", 0.2746, 0.9308, 0.7242], ["O", 0.573, 0.4371, 0.925], ["O", 0.3614, 0.9113, 0.59], ["Nb", 0.084, 0.0239, 0.0114], ["O", 0.9518, 0.0419, 0.4606], ["Nb", 0.4704, 0.7343, 0.1215], ["O", 0.004, 0.8768, 0.3014], ["O", 0.2324, 0.5516, 0.8448], ["O", 0.9677, 0.9695, 0.9159], ["O", 0.8744, 0.2568, 0.1321], ["O", 0.8872, 0.423, 0.9088], ["Nb", 0.7238, 0.1975, 0.1587], ["Nb", 0.3787, 0.5024, 0.5957], ["Nb", 0.1939, 0.7717, 0.0348], ["Nb", 0.1468, 0.8192, 0.3232], ["O", 0.6436, 0.3053, 0.0921], ["Nb", 0.8959, 0.5103, 0.0377], ["O", 0.1353, 0.8373, 0.6772], ["O", 0.8192, 0.1794, 0.8888], ["O", 0.315, 0.7975, 0.7865], ["O", 0.2572, 0.4581, 0.2358], ["O", 0.0266, 0.0517, 0.1509], ["Nb", 0.0355, 0.7358, 0.5625], ["O", 0.5555, 0.2023, 0.8815], ["Nb", 0.2821, 0.1728, 0.8777], ["O", 0.9391, 0.0522, 0.691]]}, "run_times": ["r²SCAN and HSE06 on the channel's crystal in our DFT code (8 atoms): 8 s on 16 vCPUs (Intel Xeon).", "melt and quench of the insulator on the channel with PET-MAD, 10 runs (275 atoms): 1,117 to 1,747 s each on 16 vCPUs (AMD EPYC, Intel Xeon).", "r²SCAN relaxation of the stack in our DFT code, 10 runs (371 atoms): 229 to 821 s each on 16 vCPUs (AMD EPYC, Intel Xeon).", "melt, quench and vibrations of the glass with PET-MAD, on its energy's gradient, 6 runs (102 atoms): 1,635 to 1,977 s each on 4 vCPUs (Intel Xeon).", "r²SCAN relaxation of the glass in our DFT code, 6 runs (102 atoms): 165 to 1,080 s each on 16 vCPUs (AMD EPYC, Intel Xeon).", "levels of the glass in our DFT code, once with HSE06 and twice with dielectric-dependent PBE0, 6 runs (102 atoms): 280 to 398 s each on 16 vCPUs (AMD EPYC)."]}